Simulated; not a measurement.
{"formula": "La2Ru2Ga", "space_group": "C2/c", "property": "plasma frequency and Fermi velocity", "method": {"name": "r²SCAN", "program": "The DFT code and BoltzTraP2 26.3.1", "known_error": "In our tests on 28 metals, its plasma frequencies missed the measured ones by 13% in the median and were mostly too high, most of all in the magnets Fe and FeSn, at 1.7 and 2.6 times the measured."}, "notes": ["BoltzTraP2 interpolated the bands from 1904 irreducible k-points. The sums over the Fermi surface are at 300 K, without spin–orbit coupling. The plasma frequency is Drude's, unscreened. All electrons are taken to have one mean free path λ, which isn't calculated. Correlations that make electrons heavier are left out."], "values": {"plasma_frequency_eV": 2.33, "rms_fermi_velocity_1e5_m_per_s": 3.41, "resistivity_times_mean_free_path_1e-16_ohm_m2": 32.7, "lowest_plasma_frequency_eV": 1.71, "highest_plasma_frequency_eV": 2.67, "resistivity_times_mean_free_path_along_best_axis_1e-16_ohm_m2": 25.9, "resistivity_times_mean_free_path_along_worst_axis_1e-16_ohm_m2": 55.7}, "structure": {"cell": {"a": 10.109, "b": 5.901, "c": 7.917, "beta": 110.88}, "sites": [["La", "8f", 0.1505, 0.1456, 0.1568], ["Ru", "8f", 0.1375, 0.3421, 0.5322], ["Ga", "4e", 0, 0.5927, 0.25]], "relaxed_in": "r²SCAN", "starting_structure": "a calculated one from the Open Quantum Materials Database"}, "ground_state": {"method": "r²SCAN", "program": "dft", "energy_above_hull_meV_per_atom": 31, "magnetic_order": "none"}, "notes_on_the_results": {"notes": ["The plasma frequency is 2.67 eV along a, 2.51 normal to the ab plane and 1.71 along b, with a root mean square of 2.33. On their own k-mesh, these sums have 0.40 states per eV and atom at the Fermi level.", "The resistivity times λ is 25.9 × 10⁻¹⁶ Ω m² at 11° from a, 28.3 at 11° from the normal to the ab plane and 55.7 along b, with a harmonic mean of 32.7."]}, "run_times": {"this_property": ["r²SCAN single point with band energies, 8 runs (10 atoms, 200 k-points): from 12 s (bands at 93 k-points) to 46 s (bands at 952 k-points) on 16 vCPUs (AMD EPYC), summing to 3.8 min.", "BoltzTraP2, band interpolation and Boltzmann transport, 4 runs (10 atoms): from 3 s (6 bands, 93 irreducible k-points) to 19 s (7 bands, 1,904 irreducible k-points) on 4 vCPUs (AMD EPYC), summing to 30 s.", "Together these used 63 vCPU-minutes."]}}